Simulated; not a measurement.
{"material": "amorphous Si₆₉B₂₀Zn₁₁ oxide", "family": "silicate glasses and oxynitrides", "design": {"base": "Si", "second": "Zn", "second_percent": 11, "third": "B", "third_percent": 20, "fourth": null, "fourth_percent": 0, "nitrogen": 0}, "nominal_atomic_percent": {"B": 7.17, "O": 64.16, "Si": 24.73, "Zn": 3.94}, "method": "One cell of this glass, which learned potentials quenched from the melt and DFT then relaxed. One cell's values scatter about the glass's. Springs kept the hot anions from pairing. So fast a quench leaves more disorder than a real glass has, and the composition may really crystallise or unmix. VASP then calculated the cells in r²SCAN+rVV10 at one k-point, without spin. A cell counts as relaxed if no force is over 0.15 eV/Å. A learned potential proposes how the ions follow a strain or a field, and directions in which it slides are pinned. That can leave one cell's modulus a fifth too high. The moduli are Voigt's averages, an upper bound. Neighbours are counted within 1.32 times the cation's usual distance to its three nearest anions, and their means are over the cations. The mean bond length averages each kind of bond's median. The formation energy is from the elements' crystals and molecules, whose runs had their own cutoff and k-meshes, with no correction. The electrons' responses are plain r²SCAN's. The spectrum is of independent electrons on a finer mesh, with the empty bands raised by HSE06's shift. Tauc's line is fitted where α is 30,000 to 200,000 per cm, and no gap is given where it ends well below the cells' lowest transitions. The index is at 633 nm, from ε∞ in a finite field, with that spectrum's dispersion.", "check_against_measurements": {"summary": "Against measurements on dense films and bulk glasses of oxides and oxynitrides, this method's mean error, and its root-mean-square error in a change, were: density 1% low and 5% (45 cases); Young's modulus 18% low and 21% (29 cases); index 1% high and 3% (34 cases); dielectric constant κ 3% low and 37% (76 cases); Tauc gap 13% low and 23% (31 cases, and 1 with no value). Over amorphous materials of all sorts, they were 1% high and 2% for 50 bond lengths, and 1% high and 13% for 53 coordination numbers. No formation energy or thermal conductivity was compared.", "properties": {"density": {"bar": "met", "least_change_taken_as_resolved": "12%"}, "Young's modulus": {"bar": "missed, with an error in a change of 21% (23% among films), against a bar of 11% and 64% for predicting no change", "least_change_taken_as_resolved": "26%"}, "refractive index": {"bar": "missed, with an error in a change of 4.1% among films, against a bar of 3.5% and 19% for predicting no change", "least_change_taken_as_resolved": "7%"}, "dielectric constant κ": {"bar": "missed, with an error in a change of 37% (45% among films), against a bar of 15% and 90% for predicting no change", "least_change_taken_as_resolved": "57%"}, "Tauc gap": {"bar": "missed, with an error in a change of 23%, against a bar of 9% and 39% for predicting no change", "least_change_taken_as_resolved": "26%"}, "mean bond length": {"bar": "missed, with an error in a change of 2.7% among films, against a bar of 2% and 22% for predicting no change", "least_change_taken_as_resolved": "4%"}, "mean coordination number": {"bar": "missed, with an error in a change of 13% (15% among films), against a bar of 10% and 69% for predicting no change", "least_change_taken_as_resolved": "17%"}}}, "atoms_in_the_cell": {"B": 6, "O": 63, "Si": 25, "Zn": 4}, "density_g_per_cm3": 2.512, "youngs_modulus_gpa": 53.323, "mean_coordination": 3.714, "mean_bond_length_angstrom": 1.602, "formation_energy_ev_per_atom": -2.749, "bulk_modulus_gpa": 35.752, "shear_modulus_gpa": 21.305, "failures": [], "structure_from_the_learned_potential": {"cubic_cell_side_angstrom": 11.077, "positions_angstrom": {"B": [[10.113, 7.228, 9.716], [9.948, 2.901, 5.195], [10.838, 4.468, 0.949], [7.073, 7.259, 8.137], [8.969, 1.306, 6.599], [2.544, 3.284, 4.539]], "O": [[1.493, 1.582, 7.452], [6.697, 0.699, 4.339], [7.226, 9.213, 10.994], [2.995, 10.184, 8.121], [10.776, 5.979, 5.53], [8.151, 2.629, 2.341], [9.491, 9.28, 1.235], [9.824, 1.491, 7.655], [6.616, 5.989, 8.557], [7.971, 7.352, 7.108], [4.152, 5.984, 4.756], [3.091, 2.453, 0.723], [4.843, 9.768, 9.994], [9.604, 10.589, 10.072], [9.674, 8.373, 5.424], [2.877, 11.047, 4.331], [4.989, 1.693, 2.53], [2.382, 9.187, 10.451], [0.092, 3.453, 8.785], [6.63, 8.432, 8.682], [10.757, 3.499, 1.926], [0.631, 10.564, 0.689], [5.655, 5.746, 0.247], [10.75, 8.348, 9.299], [2.747, 2.714, 3.328], [3.406, 3.478, 9.256], [10.081, 4.218, 10.913], [9.23, 9.686, 7.618], [10.857, 3.363, 6.212], [7.563, 2.05, 10.879], [0.502, 10.626, 8.448], [6.383, 5.542, 2.916], [1.689, 5.018, 7.111], [6.542, 3.042, 8.702], [7.041, 0.327, 1.757], [8.837, 5.119, 2.142], [6.84, 0.16, 9.239], [10.553, 6.07, 9.159], [6.838, 4.428, 6.466], [9.546, 0.872, 1.167], [2.844, 9.937, 1.916], [4.995, 1.637, 10.269], [5.222, 0.255, 6.493], [9.418, 1.678, 5.33], [5.102, 10.159, 3.081], [9.665, 3.758, 4.23], [3.384, 8.463, 4.087], [1.131, 8.047, 1.325], [8.721, 4.359, 8.495], [3.272, 2.896, 5.655], [4.272, 6.853, 2.205], [10.599, 7.152, 3.178], [7.746, 7.487, 1.825], [1.979, 6.414, 3.268], [3.823, 7.617, 8.853], [8.369, 6.493, 4.287], [7.73, 0.899, 6.767], [9.045, 7.271, 10.592], [4.427, 4.211, 2.048], [7.296, 9.63, 5.84], [1.507, 4.181, 4.585], [0.467, 5.612, 1.15], [2.424, 1.049, 9.777]], "Si": [[10.086, 4.543, 9.344], [3.506, 9.933, 3.402], [1.786, 9.436, 0.838], [3.479, 2.22, 10.239], [8.371, 8.313, 0.599], [0.084, 2.39, 7.606], [10.122, 10.597, 0.54], [6.65, 0.077, 5.847], [3.518, 9.121, 9.302], [7.154, 4.418, 8.038], [8.05, 1.46, 1.221], [7.844, 6.208, 2.775], [3.488, 6.923, 3.638], [5.934, 0.442, 2.929], [0.79, 4.854, 5.852], [8.511, 8.787, 6.481], [6.491, 1.719, 9.699], [10.273, 9.813, 8.836], [6.412, 9.725, 9.696], [0.804, 6.783, 2.239], [9.323, 3.669, 2.643], [3.82, 2.733, 2.132], [1.922, 0.268, 8.474], [5.179, 5.592, 1.755], [9.893, 6.992, 4.615]], "Zn": [[4.853, 6.537, 9.9], [2.964, 3.664, 7.479], [5.689, 5.286, 5.355], [3.819, 0.991, 5.533]]}}, "structure_relaxed_by_dft": {"cubic_cell_side_angstrom": 11.042, "positions_angstrom": {"B": [[10.051, 7.194, 9.722], [9.911, 2.912, 5.196], [10.764, 4.445, 0.933], [7.072, 7.228, 8.099], [8.949, 1.298, 6.584], [2.571, 3.317, 4.537]], "O": [[1.501, 1.556, 7.397], [6.652, 0.713, 4.332], [7.188, 9.178, 10.976], [2.988, 10.116, 8.057], [10.746, 5.984, 5.542], [8.098, 2.63, 2.363], [9.46, 9.277, 1.252], [9.807, 1.48, 7.639], [6.607, 5.952, 8.508], [7.986, 7.338, 7.088], [4.095, 5.905, 4.715], [3.052, 2.438, 0.709], [4.82, 9.731, 9.944], [9.56, 10.585, 10.051], [9.657, 8.39, 5.384], [2.88, 11.017, 4.301], [4.951, 1.64, 2.489], [2.371, 9.141, 10.394], [0.111, 3.431, 8.777], [6.619, 8.389, 8.661], [10.695, 3.504, 1.944], [0.643, 10.544, 0.668], [5.74, 5.792, 0.264], [10.671, 8.323, 9.297], [2.779, 2.776, 3.315], [3.442, 3.477, 9.225], [9.991, 4.164, 10.879], [9.203, 9.685, 7.591], [10.823, 3.371, 6.215], [7.55, 2.055, 10.852], [0.511, 10.584, 8.446], [6.333, 5.559, 2.978], [1.686, 5.019, 7.134], [6.523, 3.017, 8.656], [7.035, 0.31, 1.755], [8.758, 5.12, 2.147], [6.829, 0.152, 9.207], [10.484, 6.04, 9.15], [6.801, 4.396, 6.4], [9.536, 0.902, 1.187], [2.857, 9.895, 1.888], [4.998, 1.626, 10.267], [5.189, 0.257, 6.496], [9.397, 1.68, 5.316], [5.103, 10.084, 3.088], [9.603, 3.784, 4.248], [3.338, 8.411, 4.063], [1.105, 8.031, 1.313], [8.704, 4.312, 8.411], [3.313, 2.921, 5.646], [4.224, 6.81, 2.174], [10.533, 7.111, 3.155], [7.697, 7.514, 1.89], [1.936, 6.363, 3.228], [3.831, 7.555, 8.815], [8.335, 6.473, 4.326], [7.704, 0.902, 6.75], [9.003, 7.232, 10.623], [4.496, 4.162, 1.963], [7.263, 9.602, 5.817], [1.508, 4.18, 4.607], [0.421, 5.6, 1.103], [2.454, 1.035, 9.712]], "Si": [[10.037, 4.505, 9.312], [3.498, 9.88, 3.383], [1.786, 9.404, 0.818], [3.486, 2.21, 10.2], [8.332, 8.299, 0.638], [0.103, 2.378, 7.588], [10.095, 10.589, 0.549], [6.616, 0.084, 5.839], [3.507, 9.063, 9.247], [7.132, 4.382, 7.968], [8.029, 1.467, 1.233], [7.803, 6.22, 2.815], [3.438, 6.868, 3.611], [5.915, 0.414, 2.916], [0.791, 4.858, 5.87], [8.497, 8.78, 6.453], [6.485, 1.709, 9.669], [10.231, 9.795, 8.822], [6.393, 9.686, 9.667], [0.766, 6.754, 2.203], [9.265, 3.68, 2.663], [3.818, 2.718, 2.097], [1.932, 0.249, 8.423], [5.184, 5.585, 1.741], [9.867, 6.984, 4.616]], "Zn": [[4.917, 6.508, 9.846], [2.994, 3.69, 7.456], [5.703, 5.217, 5.192], [3.793, 1.005, 5.521]]}}, "run_times": ["melt and quench on the learned potential PET-MAD-S 1.6 (with VASP's single points, to correct its pressure), 6 runs (98 to 103 atoms): 3,633 to 7,076 s each on 4 vCPUs (AMD EPYC, Intel Xeon).", "r²SCAN+rVV10 relaxation in VASP, 6 runs (98 to 103 atoms): 711 to 5,343 s each on 16 vCPUs (AMD EPYC).", "r²SCAN response to a field in VASP, 4 runs (98 to 103 atoms): 1,157 to 3,457 s each on 16 vCPUs (AMD EPYC).", "r²SCAN+rVV10 force constants in VASP, 4 runs (98 to 103 atoms): 1,461 to 2,132 s each on 16 vCPUs (AMD EPYC, Intel Xeon).", "r²SCAN+rVV10 elastic constants in VASP, 6 runs (98 to 103 atoms): 2,044 to 3,282 s each on 16 vCPUs (AMD EPYC, Intel Xeon).", "HSE06 levels in VASP, 4 runs (98 to 103 atoms): 172 to 299 s each on 16 vCPUs (AMD EPYC).", "r²SCAN optical spectrum in VASP, 4 runs (98 to 103 atoms): 503 to 984 s each on 16 vCPUs (AMD EPYC).", "r²SCAN response to a field in VASP (again, by damped steps, as the Born charges had missed their sum rule), 2 runs (98 to 103 atoms): 2,228 to 3,844 s each on 16 vCPUs (AMD EPYC)."]}